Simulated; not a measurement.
{"formula": "La4IrSn8", "space_group": "Pmm2", "property": "electric field gradients and quadrupole couplings", "method": {"name": "r²SCAN", "program": "dft", "known_error": "These runs use's own PAW data, which differ from the ground state's."}, "notes": ["The gradients are for atoms at rest. Vzz is the tensor's principal value of largest size. A coupling is the size of eQVzz/h, for the isotope's tabulated quadrupole moment Q (Stone, IAEA, INDC(NDS)-0833, 2021). A site's number counts its element's sites in the structure's order.", "Spin–orbit coupling is left out, which can move the gradients at and beside Ir and Sn. In our tests it moved some heavy elements' by next to nothing, and Bi's in Bi₂Se₃ by over half."], "caution": "Some of these results are doubtful; see the notes after them.", "values": {"sites": {"La1": {"Vzz_1e21_V_per_m2": -3.22, "asymmetry": 0.71, "isotope": "139La", "quadrupole_coupling_size_MHz": 16.0, "highest_NQR_line_MHz": 3.25}, "La2": {"Vzz_1e21_V_per_m2": -2.03, "asymmetry": 0.94, "isotope": "139La", "quadrupole_coupling_size_MHz": 10.1, "highest_NQR_line_MHz": 1.96}, "La3": {"Vzz_1e21_V_per_m2": -2.09, "asymmetry": 0.93, "isotope": "139La", "quadrupole_coupling_size_MHz": 10.4, "highest_NQR_line_MHz": 2.02}, "La4": {"Vzz_1e21_V_per_m2": 5.12, "asymmetry": 0.43, "isotope": "139La", "quadrupole_coupling_size_MHz": 25.5, "highest_NQR_line_MHz": 5.37}, "Ir": {"Vzz_1e21_V_per_m2": 2.44, "asymmetry": 0.8, "Vzz_axis": "along c (towards a neighbouring Sn)", "isotope": "191Ir", "quadrupole_coupling_size_MHz": 48.2, "highest_NQR_line_MHz": 26.5}, "Sn1": {"Vzz_1e21_V_per_m2": -23.1, "asymmetry": 0.04}, "Sn2": {"Vzz_1e21_V_per_m2": 8.34, "asymmetry": 0.11}, "Sn3": {"Vzz_1e21_V_per_m2": -19.0, "asymmetry": 0.7}, "Sn4": {"Vzz_1e21_V_per_m2": 28.2, "asymmetry": 0.45}, "Sn5": {"Vzz_1e21_V_per_m2": -19.4, "asymmetry": 0.35}, "Sn6": {"Vzz_1e21_V_per_m2": 30.8, "asymmetry": 0.24}, "Sn7": {"Vzz_1e21_V_per_m2": -16.9, "asymmetry": 0.88}, "Sn8": {"Vzz_1e21_V_per_m2": -25.3, "asymmetry": 0.05}}}, "structure": {"cell": {"a": 4.511, "b": 4.596, "c": 17.924}, "sites": [["La", "1a", 0, 0, 0], ["La", "1b", 0, 0.5, 0.4958], ["La", "1c", 0.5, 0, 0.2057], ["La", "1d", 0.5, 0.5, 0.7112], ["Ir", "1a", 0, 0, 0.7899], ["Sn", "1a", 0, 0, 0.353], ["Sn", "1a", 0, 0, 0.6454], ["Sn", "1b", 0, 0.5, 0.1568], ["Sn", "1b", 0, 0.5, 0.8651], ["Sn", "1c", 0.5, 0, 0.5427], ["Sn", "1c", 0.5, 0, 0.8655], ["Sn", "1d", 0.5, 0.5, 0.0496], ["Sn", "1d", 0.5, 0.5, 0.3486]], "relaxed_in": "r²SCAN", "starting_structure": "a calculated one from the Alexandria database"}, "ground_state": {"method": "r²SCAN", "program": "dft", "energy_above_hull_meV_per_atom": 43, "magnetic_order": "none"}, "notes_on_the_results": {"notes": ["At Ir, a coarser mesh of k-points changes the gradient by 8%.", "By Löwdin's projections in the DFT code, Ir's d orbitals hold 8.21 electrons, and dxy + dx²−y² − (dxz + dyz)/2 − dz² is −0.04, with z along the axis of Vzz. These counts move charge from anions to cations, so they compare only between sites with like neighbours, and to about 0.03 electron. A positive imbalance makes Vzz more positive, but uneven p orbitals, which aren't counted, often outweigh it.", "The gradient at Ir is less sure than the known error says.", "At La1, La2, La3, La4, Sn1, Sn2, Sn3, Sn4, Sn5, Sn6, Sn7 and Sn8, a coarser mesh of k-points may change the gradient by up to a quarter, or by 0.04 × 10²¹ V/m² where it is small.", "Where the asymmetry is near 1, Vzz's sign and axis say little."]}, "run_times": {"this_property": ["r²SCAN single point with electric field gradients (13 atoms, 504 k-points): 2.0 min on 4 vCPUs (Intel Xeon).", "r²SCAN single point with electric field gradients on a coarser k-mesh as a check (13 atoms, 224 k-points): 1.8 min on 4 vCPUs (Intel Xeon).", "r²SCAN single point (13 atoms, 224 k-points): 36 s on 16 vCPUs (AMD EPYC).", "Together these used 24 vCPU-minutes."]}}